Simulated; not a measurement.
{"formula": "La3Sn4", "space_group": "Cmcm", "property": "a calculation that gave no result", "of": {"calculation": "the Boltzmann equation for a metal", "settings": {"spin-orbit": true, "functional": "PBEsol"}}, "method": {"name": "An attempt at harmonic phonons and their coupling to the electrons by linear response in PBEsol, with spin–orbit coupling, and then at the Boltzmann equation", "program": "dft"}, "structure": {"cell": {"a": 4.578, "b": 11.982, "c": 15.995}, "sites": [["La", "4c", 0, 0.0447, 0.25], ["La", "8f", 0, 0.3288, 0.097], ["Sn", "4a", 0, 0, 0], ["Sn", "4c", 0, 0.7737, 0.25], ["Sn", "8f", 0, 0.3829, 0.6077]], "relaxed_in": "r²SCAN", "starting_structure": "a calculated one from the Materials Project"}, "ground_state": {"method": "r²SCAN", "program": "dft", "energy_above_hull_meV_per_atom": 0, "magnetic_order": "none"}, "notes_on_the_results": {"notes": ["It was stopped before it finished."]}, "run_times": {"this_calculation": ["PBEsol single point, 2 runs (14 atoms): 15 s (24 k-points) and 55 s (288 k-points) on 4 vCPUs (Intel Xeon).", "PBEsol relaxation (14 atoms, 96 k-points, 6 steps): 10 s on 16 vCPUs (AMD EPYC).", "PBEsol+SOC DFPT electron–phonon coupling with its ground state, Boltzmann resistivity and Eliashberg equations, out of memory (14 atoms, 135 k-points, 5-point q-mesh): 31 min on 60 vCPUs (AMD EPYC).", "PBEsol+SOC DFPT electron–phonon coupling with its ground state, Boltzmann resistivity and Eliashberg equations, unfinished (14 atoms, 135 k-points, 5-point q-mesh): 20 h on 60 vCPUs (Intel Xeon).", "Together these used 1231 vCPU-hours."]}}